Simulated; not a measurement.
{"title": "On α-cristobalite SiO₂(101) with 4.9 F per nm², SnCl₂ hands one Cl to one Si atom, and leaves with one of the surface's halogen atoms", "sort": "barrier of a ligand exchange", "process": "A model of a step in thermal atomic layer etching. Materials and reagents are varied systematically, so this pair needn't be a known or workable etch.", "equation": "F* + SnCl₂ → Cl* + SnFCl", "notation": "A star marks what is bound to the surface. Each gas is the one written molecule, though some would condense or form dimers, as those of Al and Ga do strongly.", "surface": "α-cristobalite SiO₂(101) with 4.9 F per nm². The reacting atom is one of the top Si atoms, chosen for its bonds to F. It starts with 3 O and 1 F as neighbours, of which 1 F is terminal. Only paths that hand the ligand to that atom were searched.", "series": [{"series": "On fluorides and fluorinated surfaces, SnCl₂ hands one Cl to a metal atom, and leaves with one of the surface's halogen atoms", "what_changes": "the surface", "here": "α-cristobalite SiO₂(101) with 4.9 F per nm²"}, {"series": "On α-cristobalite SiO₂(101) with 4.9 F per nm², a reagent hands one Cl to one Si atom, and leaves with one of the surface's halogen atoms", "what_changes": "the reagent", "here": "SnCl₂"}], "method": {"slab": "The slab was cut from the bulk crystal, with two sheets of tetrahedra. Its lowest layers are held at the bulk's places, and their cut bonds are capped with H. Its top was annealed with the learned potential PET-MAD-S 1.6, and r²SCAN+rVV10 then chose among several forms. For this record DFT relaxed all but the 40 held atoms of the slab's 104 (Si₃₂H₈O₅₆F₈), in a periodic cell of 12.86 by 12.86 Å at 99° (1.63 nm²) that is 25 Å high.", "dft": "Plane-wave PAW DFT, with a cutoff of 570 eV (around which the plane waves fade out), the Γ point alone, Gaussian smearing of 0.02 eV and a dipole correction. Each gas is one molecule in a box, at the same cutoff. Structures were converged on r²SCAN+rVV10's own forces, to 0.03 eV/Å unless a doubt says otherwise, by our optimiser, in which a learned potential only chooses the next point. Each energy is then a single point with a search for lower electronic states, magnetic ones included. The values in HSE06-D3(BJ), rev-vdW-DF2, RPBE and ωB97M-V are such single points on r²SCAN+rVV10's structures, and not those methods' own minima or saddles. RPBE has no dispersion term, so can put a state that dispersion binds, as it does a large adsorbed molecule, far too high.", "search": "Paths were searched with the potential PET-MAD (PET-MAD-S 1.6, learned from r²SCAN without spin), with D3(BJ) added. From 2 choices of reacting atoms it relaxed 224 poses with the bonds half made, tried to climb from 39 of them to saddles, and drove the bonds from 20 other starts, and found 27 paths, repeats included. 5 of the lowest paths were then tried in DFT. The record gives one that runs downhill from the gas if there is one, and otherwise the lowest, preferring those without side reactions. Each saddle has a negative curvature in DFT, and was followed down on both sides. A lower path, or another reaction altogether, may exist. Any barrier between the gas and the path's start wasn't searched for in DFT. Where a path's products lie above its saddle, it was ranked mostly by their energy in the potential. The potential also searched for deeper bound states, from about 30 starts in which the ligand had already passed. In r²SCAN+rVV10, none had a rise to the products over 0.1 eV above the path's largest.", "clusters": "A value “on a cluster” is the slab's in ωB97M-V, plus the named method's less ωB97M-V's on H3Cl2FO3SiSn, which is cut from each structure around the reacting atoms, with H on its 3 cut bonds. A gas is its own cluster. Those runs are the DFT code's, all-electron and scalar-relativistic, with the functionals in x2c-TZVPPall with added diffuse functions, and with no counterpoise correction. CCSD(T) is on restricted Hartree–Fock orbitals, with a frozen core and frozen natural orbitals, in x2c-TZVPPall, and MP2 adds the step to x2c-QZVPPall with diffuse functions, without extrapolating. Whatever the cluster leaves out, such as most of a molecule's binding by dispersion, stays the hybrid's. As a test of the cut, the change from r²SCAN+rVV10 to ωB97M-V in the barrier differs by 0.01 eV between cluster and slab, or 1% of that value.", "zero_point_terms": "They are harmonic, from the vibrations of 8 atoms at and around the reacting bonds, with all the others held.", "warnings": "The optimiser's points go through the program's interface for dynamics, which can warn of a trajectory's energy whenever the search jumps to an unrelated structure. A real change of electronic state at a given structure shows against its single point, and is then listed as a doubt."}, "known_errors": ["This sort missed our check against the temperatures at which chlorosilanes begin to exchange Cl for F on fluoride powders, which tests only an order. Over 14 cases, the path's highest point over the free reagent in r²SCAN+rVV10 put 16 of 22 like pairs (73%) in the measured order, where the mark was 75% and chance gives 50%. No other reagent or sort of surface was tested. Si(CH₃)₄, which doesn't react, lay above SiCl₄ on 5 of the 5 fluorides that have both values, where the mark was 5 of 6. No single step's measured barrier was found.", "A search with twice the effort and another seed led DFT to a highest saddle or a product over 0.1 eV lower in 8 of 28 repeated cases (by up to 1.19 eV), and to another sort of outcome in 3. On bare oxides alone, it found a lower one in 4 of 7. A finer k-mesh changed 14 cases' energies by 0.003 eV on average (0.4% of their mean size), and by at most 0.01.", "Molecules and crystals passed our check of the changes between like cases, against measured or tabulated enthalpies, which include the vibrations that these energies lack. r²SCAN+rVV10's mean errors, with their shares of the enthalpies' mean size, were 0.17 eV (5%) for 19 sublimations of halides, 0.10 eV (9%) for 13 gaseous dimers and adducts, 0.31 eV (33%) for 9 gas reactions that each exchange two to four F for Cl (half of it from InF₃ alone) and 0.33 eV (35%) for 4 reactions that form gaseous acetylacetonates. In the first two groups its values mostly lie above the enthalpies. On r²SCAN+rVV10's structures the four shares were 4, 8, 50 and 52% in HSE06-D3(BJ); 11, 10, 39 and 46% in rev-vdW-DF2; 43, 42, 41 and 53% in RPBE; 4, 5, 35 and 24% in ωB97M-V.", "Energies are electronic ones, extrapolated to no smearing, with no zero-point, thermal or entropy terms and no spin–orbit coupling. They hold for this slab and coverage, and the slab's size wasn't varied for this case."], "reacting_bonds": {"site_and_mechanism": "Sn goes to a terminal F of the same Si atom", "bonds_to_form": ["Cl107–Si82", "Sn105–F102"], "bonds_to_break": ["Sn105–Cl107"], "bonds_free_to_break_or_stay": ["F102–Si82"]}, "outcome": "One saddle was found on the path. The step's largest rise is from the adsorbed complex to the products apart.", "values": [{"quantity": "barrier", "definition": "The energy of the saddle less that of the adsorbed complex. The path itself starts 0.09 eV above the latter, and no barrier between those two was calculated.", "eV": {"r²SCAN+rVV10": 1.24, "CCSD(T) on a cluster": 1.37, "HSE06-D3(BJ)": 1.28, "rev-vdW-DF2": 1.2, "RPBE": 1.26, "ωB97M-V": 1.25}, "agreement": "The slab's 4 methods with dispersion span 0.08 eV, or 6% of r²SCAN+rVV10's value.", "zero_point_term_to_add_eV": {"r²SCAN+rVV10": -0.02}}, {"quantity": "saddle's energy from the gas", "definition": "The energy of the saddle less that of the reactants apart. It's negative where the saddle lies below the gas's level.", "eV": {"r²SCAN+rVV10": 0.69, "CCSD(T) on a cluster": 0.86, "HSE06-D3(BJ)": 0.69, "rev-vdW-DF2": 0.77, "RPBE": 1.43, "ωB97M-V": 0.68}, "agreement": "The slab's 4 methods with dispersion agree on the sign, and span 0.09 eV, or 13% of r²SCAN+rVV10's value. RPBE, without dispersion, has the same sign as r²SCAN+rVV10.", "zero_point_term_to_add_eV": {"r²SCAN+rVV10": -0.01}}, {"quantity": "reverse barrier", "definition": "The energy of the saddle less that of the path's end.", "eV": {"r²SCAN+rVV10": 0.47, "CCSD(T) on a cluster": 0.53, "HSE06-D3(BJ)": 0.52, "rev-vdW-DF2": 0.48, "RPBE": 0.55, "ωB97M-V": 0.48}, "agreement": "The slab's 4 methods with dispersion span 0.05 eV, or 11% of r²SCAN+rVV10's value.", "zero_point_term_to_add_eV": {"r²SCAN+rVV10": 0.0}}, {"quantity": "largest rise", "definition": "Each method's own largest rise from one state to a later one, between the reactants and the products, among the states that it calculated. In r²SCAN+rVV10 it's from the adsorbed complex to the products apart.", "eV": {"r²SCAN+rVV10": 1.33, "CCSD(T) on a cluster": 1.37, "HSE06-D3(BJ)": 1.35, "rev-vdW-DF2": 1.2, "RPBE": 1.43, "ωB97M-V": 1.31}, "agreement": "The slab's 4 methods with dispersion span 0.15 eV, or 11% of r²SCAN+rVV10's value.", "zero_point_term_to_add_eV": {"r²SCAN+rVV10": -0.04}}, {"quantity": "adsorption energy", "definition": "The energy of the adsorbed complex less that of the reactants apart. It's negative where the gas binds, before it reacts. Only places near the reacting sites were searched.", "eV": {"r²SCAN+rVV10": -0.55, "CCSD(T) on a cluster": -0.51, "HSE06-D3(BJ)": -0.59, "rev-vdW-DF2": -0.43, "RPBE": 0.16, "ωB97M-V": -0.57}, "agreement": "The slab's 4 methods with dispersion agree on the sign, and span 0.16 eV, or 29% of r²SCAN+rVV10's value. RPBE, without dispersion, has the opposite sign to r²SCAN+rVV10.", "zero_point_term_to_add_eV": {"r²SCAN+rVV10": 0.01}}, {"quantity": "reaction energy", "definition": "The energy of the products apart less that of the reactants apart. It's negative where the step releases energy. The surface after was relaxed from this path's end, and may not be in its lowest form.", "eV": {"r²SCAN+rVV10": 0.78, "CCSD(T) on a cluster": 0.83, "HSE06-D3(BJ)": 0.76, "rev-vdW-DF2": 0.71, "RPBE": 0.75, "ωB97M-V": 0.75}, "agreement": "The slab's 4 methods with dispersion agree on the sign, and span 0.07 eV, or 9% of r²SCAN+rVV10's value. RPBE, without dispersion, has the same sign as r²SCAN+rVV10.", "zero_point_term_to_add_eV": {"r²SCAN+rVV10": -0.02}}, {"quantity": "reaction energy before anything leaves", "definition": "The energy of the path's end less that of the reactants apart.", "eV": {"r²SCAN+rVV10": 0.22, "CCSD(T) on a cluster": 0.32, "HSE06-D3(BJ)": 0.17, "rev-vdW-DF2": 0.3, "RPBE": 0.88, "ωB97M-V": 0.2}, "agreement": "The slab's 4 methods with dispersion agree on the sign, and span 0.13 eV, or 59% of r²SCAN+rVV10's value. RPBE, without dispersion, has the same sign as r²SCAN+rVV10.", "zero_point_term_to_add_eV": {"r²SCAN+rVV10": -0.01}}, {"quantity": "desorption energy of what leaves", "definition": "The energy of the products apart less that of the path's end. It includes the surface's relaxation afterwards, and no barrier to it was searched for.", "eV": {"r²SCAN+rVV10": 0.56, "CCSD(T) on a cluster": 0.51, "HSE06-D3(BJ)": 0.58, "rev-vdW-DF2": 0.41, "RPBE": -0.13, "ωB97M-V": 0.55}, "agreement": "The slab's 4 methods with dispersion agree on the sign, and span 0.17 eV, or 30% of r²SCAN+rVV10's value. RPBE, without dispersion, has the opposite sign to r²SCAN+rVV10.", "zero_point_term_to_add_eV": {"r²SCAN+rVV10": -0.02}}], "rate_constants": {"about": "log₁₀ of rates in s⁻¹ over one saddle at one site, by harmonic transition-state theory. Each takes its method's energies, and r²SCAN+rVV10's quantum vibrations of the atoms that the zero-point terms cover, with those under 50 cm⁻¹ raised to that. The spread is that of the methods with dispersion. It isn't the whole error, since tunnelling, other paths, anharmonic motion and the other atoms' entropy are left out. None is given where a barrier is too low for the theory, or from a molecule that the method binds by under 3kT. They haven't been checked against measurements, and aren't rates of growth or etching.", "tables": [{"of": "From the gas over the saddle. It's for a free site and an ideal gas at 1 Torr, and holds while adsorbed molecules mostly desorb again. None is given where they would mostly fill the site.", "rates": [{"celsius": 150, "log10_per_second": {"r²SCAN+rVV10": -8.1, "CCSD(T) on a cluster": -10.1, "HSE06-D3(BJ)": -8.2, "rev-vdW-DF2": -9.1, "RPBE": -16.9, "ωB97M-V": -8.1}, "spread_in_decades": 2.0}, {"celsius": 250, "log10_per_second": {"r²SCAN+rVV10": -6.4, "CCSD(T) on a cluster": -8.0, "HSE06-D3(BJ)": -6.4, "rev-vdW-DF2": -7.2, "RPBE": -13.5, "ωB97M-V": -6.4}, "spread_in_decades": 1.6}, {"celsius": 350, "log10_per_second": {"r²SCAN+rVV10": -5.2, "CCSD(T) on a cluster": -6.6, "HSE06-D3(BJ)": -5.2, "rev-vdW-DF2": -5.9, "RPBE": -11.2, "ωB97M-V": -5.2}, "spread_in_decades": 1.4}]}, {"of": "From the adsorbed complex over the saddle. The molecule can desorb instead, so this doesn't rank gases by how readily they react.", "rates": [{"celsius": 150, "log10_per_second": {"r²SCAN+rVV10": -2.5, "CCSD(T) on a cluster": -3.9, "HSE06-D3(BJ)": -2.9, "rev-vdW-DF2": -2.0, "RPBE": null, "ωB97M-V": -2.6}, "spread_in_decades": 1.9}, {"celsius": 250, "log10_per_second": {"r²SCAN+rVV10": 0.3, "CCSD(T) on a cluster": -0.9, "HSE06-D3(BJ)": -0.1, "rev-vdW-DF2": 0.7, "RPBE": null, "ωB97M-V": 0.3}, "spread_in_decades": 1.6}, {"celsius": 350, "log10_per_second": {"r²SCAN+rVV10": 2.2, "CCSD(T) on a cluster": 1.2, "HSE06-D3(BJ)": 1.9, "rev-vdW-DF2": 2.6, "RPBE": null, "ωB97M-V": 2.2}, "spread_in_decades": 1.4}]}, {"of": "Backwards from the path's end over the saddle. The molecule can desorb instead, so this doesn't rank gases by how readily they react.", "rates": [{"celsius": 150, "log10_per_second": {"r²SCAN+rVV10": 6.3, "CCSD(T) on a cluster": 5.6, "HSE06-D3(BJ)": 5.7, "rev-vdW-DF2": 6.2, "RPBE": null, "ωB97M-V": 6.1}, "spread_in_decades": 0.7}, {"celsius": 250, "log10_per_second": {"r²SCAN+rVV10": 7.3, "CCSD(T) on a cluster": 6.8, "HSE06-D3(BJ)": 6.9, "rev-vdW-DF2": 7.3, "RPBE": null, "ωB97M-V": 7.2}, "spread_in_decades": 0.5}, {"celsius": 350, "log10_per_second": {"r²SCAN+rVV10": 8.1, "CCSD(T) on a cluster": 7.6, "HSE06-D3(BJ)": 7.7, "rev-vdW-DF2": 8.0, "RPBE": null, "ωB97M-V": 8.0}, "spread_in_decades": 0.5}]}]}, "notes": ["The potential also found a route to the products apart with no saddle, whose top it puts at +0.8 eV, so the gas may be able to leave without crossing this one."], "states": {"about": "All of these are r²SCAN+rVV10's, unless a key names another method. An atom's number is its place in the cell, and a bonded neighbour is any atom within about 1.3 times the sum of the covalent radii, which at a saddle can be a mere contact. Energies count from the surface before the step, with any arriving gas far away. An imaginary wavenumber is from DFT's curvature along a direction that the optimiser's model gave, so its size is a lower limit. A slab's gap and edges are those of the whole thin slab at its k-points, surface states and underside included, so they aren't the material's own. Where a molecule has no bound empty level, its LUMO is a state of its box. The dipole is the whole cell's, and is positive where its positive end is on top.", "in_order": [{"state": "the surface before the step", "is": "a minimum", "lengths_Å": {"F102–Si82": 1.57}, "bonded_neighbours_Å": {"Si82": "F102 1.57, O86 1.61, O80 1.61, O58 1.62", "F102": "Si82 1.57"}, "bader_charges_e": {"Si82": 3.37, "F102": -0.86}, "gap_eV": {"r²SCAN+rVV10": 7.07, "HSE06-D3(BJ)": 8.23}, "band_edges_from_the_vacuum_eV": {"r²SCAN+rVV10": {"highest_filled": -9.39, "lowest_empty": -2.32}, "HSE06-D3(BJ)": {"highest_filled": -10.29, "lowest_empty": -2.06}}, "dipole_e_Å": -1.07}, {"state": "the arriving gas", "is": "a molecule of SnCl₂", "lengths_Å": {"Sn105–Cl107": 2.37}, "bonded_neighbours_Å": {"Sn105": "Cl107 2.37, Cl106 2.37", "Cl107": "Sn105 2.37"}, "bader_charges_e": {"Sn105": 1.21, "Cl107": -0.6}, "homo_lumo_gap_eV": {"r²SCAN+rVV10": 3.53, "HSE06-D3(BJ)": 4.16}}, {"state": "the adsorbed complex", "is": "a minimum off the path, the lowest that was found with the gas whole, which may lie at another site", "energy_eV": -0.55, "lengths_Å": {"Sn105–Cl107": 2.4, "Sn105–F102": 2.66, "Sn105–Si82": 3.86}, "bonded_neighbours_Å": {"Si82": "O86 1.59, O80 1.60, O58 1.61, F102 1.60", "F102": "Si82 1.60", "Sn105": "Cl106 2.39, Cl107 2.40", "Cl107": "Sn105 2.40"}, "bader_charges_e": {"Si82": 3.37, "F102": -0.87, "Sn105": 1.26, "Cl107": -0.62, "sum over the atoms from the gas": 0.03}, "gap_eV": {"r²SCAN+rVV10": 4.01, "HSE06-D3(BJ)": 4.62}, "dipole_e_Å": -0.73}, {"state": "the path's start", "is": "a minimum", "energy_eV": -0.46, "lengths_Å": {"Cl107–Si82": 3.56, "Sn105–F102": 2.66, "Sn105–Cl107": 2.41, "F102–Si82": 1.59}}, {"state": "the saddle", "is": "a saddle", "energy_eV": 0.69, "lengths_Å": {"Cl107–Si82": 2.12, "Sn105–F102": 2.04, "Sn105–Cl107": 2.8, "F102–Si82": 2.23}, "angles_deg": {"Sn105–Cl107–Si82": 94, "F102–Si82–Cl107": 77, "Cl107–Sn105–F102": 66, "Si82–F102–Sn105": 117}, "imaginary_wavenumber_per_cm": 102, "bonded_neighbours_Å": {"Si82": "O86 1.61, O58 1.62, O80 1.64, Cl107 2.12, F102 2.23", "F102": "Sn105 2.04, Si82 2.23", "Sn105": "F102 2.04, Cl106 2.36, Cl107 2.80", "Cl107": "Si82 2.12, Sn105 2.80"}, "bader_charges_e": {"Si82": 3.3, "F102": -0.79, "Sn105": 1.34, "Cl107": -0.73}, "gap_eV": {"r²SCAN+rVV10": 4.36, "HSE06-D3(BJ)": 5.01}, "dipole_e_Å": -0.58}, {"state": "the path's end", "is": "a minimum", "energy_eV": 0.22, "lengths_Å": {"Cl107–Si82": 2.04, "Sn105–F102": 1.97, "Sn105–Cl107": 3.26, "F102–Si82": 3.92}, "bonded_neighbours_Å": {"Si82": "O80 1.61, O58 1.61, O86 1.61, Cl107 2.04", "F102": "Sn105 1.97", "Sn105": "F102 1.97, Cl106 2.37", "Cl107": "Si82 2.04"}, "bader_charges_e": {"Si82": 3.3, "F102": -0.76, "Sn105": 1.36, "Cl107": -0.77}, "gap_eV": {"r²SCAN+rVV10": 4.21, "HSE06-D3(BJ)": 4.87}, "dipole_e_Å": -0.98}, {"state": "the surface after the step", "is": "a minimum", "lengths_Å": {"Cl107–Si82": 2.01}, "bonded_neighbours_Å": {"Si82": "O86 1.61, O80 1.61, O58 1.62, Cl107 2.01", "Cl107": "Si82 2.01"}, "bader_charges_e": {"Si82": 3.3, "Cl107": -0.77}, "gap_eV": {"r²SCAN+rVV10": 6.82, "HSE06-D3(BJ)": 7.82}, "band_edges_from_the_vacuum_eV": {"r²SCAN+rVV10": {"highest_filled": -9.05, "lowest_empty": -2.23}, "HSE06-D3(BJ)": {"highest_filled": -9.79, "lowest_empty": -1.97}}, "dipole_e_Å": -0.99}, {"state": "the leaving gas", "is": "a molecule of SnClF", "lengths_Å": {"Sn105–F102": 1.94}, "bonded_neighbours_Å": {"F102": "Sn105 1.94", "Sn105": "F102 1.94, Cl106 2.36"}, "bader_charges_e": {"F102": -0.73, "Sn105": 1.34}, "homo_lumo_gap_eV": {"r²SCAN+rVV10": 3.93, "HSE06-D3(BJ)": 4.6}}]}, "structures": {"about": "Positions in Å of the reacting groups and the atoms that hold them, with the vacuum along +z. The minima and saddles are r²SCAN+rVV10's. The slab is periodic in its plane, so two bonded atoms may be printed a cell apart.", "the path's start": "O58 3.65 1.46 11.77; O80 2.22 3.55 12.37; Si82 3.52 2.72 12.77; O86 4.86 3.59 12.80; F102 3.32 2.16 14.25; Sn105 3.23 3.46 16.56; Cl106 0.89 3.06 16.50; Cl107 3.23 5.39 15.12", "the saddle": "O58 3.78 1.40 11.98; O80 2.49 3.57 12.23; Si82 3.67 2.69 12.94; O86 4.95 3.67 12.90; F102 5.06 1.50 14.21; Sn105 4.93 1.79 16.22; Cl106 3.99 -0.32 16.69; Cl107 2.66 2.62 14.80", "the path's end": "O58 3.70 1.51 11.75; O80 2.25 3.57 12.39; Si82 3.56 2.72 12.79; O86 4.86 3.67 12.83; F102 7.17 2.30 14.27; Sn105 6.22 3.14 15.78; Cl106 6.25 1.18 17.11; Cl107 3.36 2.00 14.69"}, "run_times": ["search for a molecule's low forms with the learned potential OrbMol-v2, 2 runs (3 atoms): 13 to 14 s each on 8 vCPUs (AMD EPYC, Intel Xeon).", "search for the step's paths with the learned potential PET-MAD and D3(BJ) (107 atoms): 5,222 s on 16 vCPUs (AMD EPYC).", "r²SCAN+rVV10 relaxation, with the learned potential PET-MAD choosing the steps, 8 runs (104 to 107 atoms): 36 to 143 s each on 16 vCPUs (AMD EPYC, Intel Xeon).", "r²SCAN+rVV10 single point, with a search for lower electronic states, 11 runs (104 to 107 atoms): 45 to 134 s each on 16 vCPUs (AMD EPYC, Intel Xeon, Intel Xeon 6975P-C).", "r²SCAN+rVV10 relaxation of a molecule in the DFT code, with the learned potential PET-MAD choosing the steps, 3 runs (3 atoms): 20 to 77 s each on 8 vCPUs (Intel Xeon).", "r²SCAN+rVV10 single point of a molecule in the DFT code, with a search for lower electronic states, 5 runs (3 atoms): 23 to 156 s each on 8 vCPUs (AMD EPYC, AMD EPYC 9755, Intel Xeon).", "r²SCAN+rVV10 search for saddles and their ends in the DFT code, with the learned potential PET-MAD choosing the steps (107 atoms): 728 s on 16 vCPUs (AMD EPYC).", "rev-vdW-DF2 single point of a molecule in the DFT code, with a search for lower electronic states, 4 runs (3 atoms): 14 to 44 s each on 8 vCPUs (AMD EPYC, Intel Xeon).", "RPBE single point of a molecule in the DFT code, with a search for lower electronic states, 4 runs (3 atoms): 9 to 35 s each on 8 vCPUs (AMD EPYC, Intel Xeon).", "HSE06-D3(BJ) single point of a molecule in the DFT code, with a search for lower electronic states, 4 runs (3 atoms): 16 to 65 s each on 8 vCPUs (AMD EPYC, Intel Xeon).", "ωB97M-V single point of a molecule in the DFT code, with a search for lower electronic states, 4 runs (3 atoms): 48 to 164 s each on 8 vCPUs (AMD EPYC, Intel Xeon).", "rev-vdW-DF2 single point, with a search for lower electronic states, 3 runs (104 atoms): 32 to 58 s each on 16 vCPUs (AMD EPYC).", "RPBE single point, with a search for lower electronic states, 3 runs (104 atoms): 19 to 37 s each on 16 vCPUs (AMD EPYC).", "HSE06-D3(BJ) single point, with a search for lower electronic states, 2 runs (104 atoms): 16 to 18 s each on one H200.", "ωB97M-V single point, with a search for lower electronic states, 2 runs (104 atoms): 29 to 30 s each on one H200.", "rev-vdW-DF2 single points on 4 structures in the DFT code, with a search for lower electronic states (107 atoms): 417 s on 16 vCPUs (Intel Xeon).", "RPBE single points on 4 structures in the DFT code, with a search for lower electronic states (107 atoms): 167 s on 16 vCPUs (Intel Xeon 6975P-C).", "HSE06-D3(BJ) single points on 4 structures in the DFT code, with a search for lower electronic states (107 atoms): 55 s on one H100.", "ωB97M-V single points on 4 structures in the DFT code, with a search for lower electronic states (107 atoms): 137 s on one H100.", "r²SCAN+rVV10 force constants by finite differences in the DFT code, 5 runs (104 to 107 atoms): 197 to 607 s each on 16 vCPUs (AMD EPYC, Intel Xeon).", "r²SCAN+rVV10 force constants by finite differences in the DFT code, 2 runs (3 atoms): 37 to 170 s each on 8 vCPUs (AMD EPYC, Intel Xeon).", "search for bound states with the learned potential PET-MAD and D3(BJ) (107 atoms): 307 s on 16 vCPUs (AMD EPYC).", "HSE06-D3(BJ) single point, with a search for lower electronic states (104 atoms): 127 s on 16 vCPUs (AMD EPYC).", "ωB97M-V single point, with a search for lower electronic states (104 atoms): 360 s on 16 vCPUs (AMD EPYC).", "search for low forms with the learned potential PET-MAD and D3(BJ) (104 atoms): 664 s on 16 vCPUs (AMD EPYC).", "r²SCAN+rVV10 relaxation of a molecule in the DFT code, with the learned potential OrbMol-v2 choosing the steps, 2 runs (3 atoms): 22 to 31 s each on 16 vCPUs (Intel Xeon).", "single points of a molecule or a capped cluster in HSE06-D3(BJ), ωB97M-V, r²SCAN+rVV10, in a triple-zeta basis, in the DFT code, 7 runs (3 to 11 atoms): 3 to 22 s each on 8 vCPUs (AMD EPYC, AMD EPYC 9755, Intel Xeon).", "CCSD(T) of a molecule or a capped cluster in a triple-zeta basis, with MP2 in a quadruple-zeta one, in the DFT code, 4 runs (3 to 8 atoms): 8 to 41 s each on 8 vCPUs (AMD EPYC, Intel Xeon).", "CCSD(T) of a molecule or a capped cluster in a triple-zeta basis, with MP2 in a quadruple-zeta one, in the DFT code, 3 runs (11 atoms): 35 to 64 s each on 16 vCPUs (AMD EPYC, Intel Xeon, Intel Xeon 6975P-C)."]}